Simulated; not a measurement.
{"formula": "ScCuP2", "space_group": "P4/nmm", "property": "optical response and colour of a metal", "method": {"name": "r²SCAN", "program": "dft", "known_error": "In our tests on 21 metals, its reflectance near 633 nm missed the measured one by 4 percentage points in the median, but by 19 to 28 in copper, TiN and AuAl₂, and in an earlier test by 38 in VN."}, "notes": ["The spectrum is that of independent particles, without local fields or spin–orbit coupling. The free electrons' damping isn't calculated, but taken as 0.1 eV. The transitions between bands are smeared by 0.1 eV, and their lifetimes, which would smooth peaks and dips, are left out.", "A reflectance is a flat surface's at normal incidence, and the colour is that of its mirror reflection in daylight. They and ε are means over polarisations. The film is free-standing and has that mean ε, and the sunlight is AM1.5G. The sphere is far smaller than the wavelength, and a value for a range is a mean over photon energy. The dip is the lowest clear local minimum from 390 to 750 nm, and its place is only rough.", "r²SCAN puts the filled d bands of Cu too high, so any transitions from them begin too low, in a true metal by some tenths of an eV.", "The lowest plasmon is taken as the first energy at which ε₁ rises through zero with an ε₂ under 2, or under 5 if that zero is sharp. The strongest peak of energy loss can lie far higher. Over 8 eV ε₁ often grazes zero, so the plasmon can be many eV wide, and another zero could have counted. Its energy hasn't been tested against measurement."], "values": {"unscreened_plasma_energy_of_free_electrons_eV": 5.12, "least_unscreened_plasma_energy_over_polarisations_eV": 1.55, "polarisation_of_plasmon_and_onset": "across c", "lowest_plasmon_eV": 18.55, "interband_onset_eV": null, "reflectance_percent": {"450 nm": 47, "550 nm": 45, "633 nm": 52, "650 nm": 53}, "permittivity_at_633_nm": {"ε1": 1.8, "ε2": 17}, "dip_in_reflectance": {"wavelength_nm": 550, "reflectance_percent": 45}, "interband_ε2": {"0.5 eV": 23, "0.75 eV": 22, "1 eV": 18, "1.25 eV": 16, "1.5 eV": 16, "2 eV": 16, "3 eV": 15, "5 eV": 7.9}, "colour_CIELAB": {"L*": 74, "a*": 4, "b*": 0, "C*": 4}, "sunlight_absorbed_by_an_opaque_piece_percent": 45, "daylight_through_a_10_nm_film_percent": 29, "width_of_hyperbolic_range_eV": 0.6, "absorption_of_a_small_sphere_in_water_um2_per_um3": {"400 to 700 nm": 14, "700 to 1350 nm": 5.9}, "mean_interband_ε2_from_800_to_2500_nm": 19}, "structure": {"origin_choice": 2, "cell": {"a": 3.579, "c": 9.369}, "sites": [["Sc", "2c", 0.25, 0.25, 0.2732], ["Cu", "2a", 0.75, 0.25, 0], ["P", "2b", 0.75, 0.25, 0.5], ["P", "2c", 0.25, 0.25, 0.8332]], "relaxed_in": "r²SCAN", "starting_structure": "a calculated one from the Alexandria database"}, "ground_state": {"method": "r²SCAN", "program": "dft", "energy_above_hull_meV_per_atom": 42, "magnetic_order": "none"}, "notes_on_the_results": {"notes": ["The free electrons' plasma energy is 5.12 eV (6.2 across c and 1.6 along c). The plasmon is given for light polarised across c, where the crystal conducts best. That polarisation's ε₁ first rises through zero at 1.60 eV, but with an ε₂ of 16 that is too damped to count as a plasmon. The lowest zero that is sharp, or has little loss, is the plasmon at 18.55 eV.", "Up to 8 eV, the mean ε₂ of the transitions between bands has a local peak of 19 at 1.8 eV. For light polarised across c, the ε₂ of the transitions between bands is already over 1 at 0.3 eV, the lowest energy that is looked at, so no onset is given. A clear window, in which it stays under 1 just above the plasmon, is looked for only where the plasmon lies under 5 eV.", "At 633 nm, by axis, ε is −2.6 + 16i across c and 11 + 19i along c. Depending on the polarisation, it reflects 54% across c and 48% along c, a contrast of 6 points.", "The absorption of a small sphere of it in water has no strong, clear peak between 0.5 and 5 eV, but rises to 60 μm² per μm³ by 5 eV. The sphere's plasmon needs ε₁ near −3.5 and a small ε₂.", "From 0.50 eV to 1.10 eV the crystal is hyperbolic: ε₁ is negative for one polarisation and positive for another, and in both larger in size than ε₂. The loss matters least at 0.75 eV, where ε is −47 + 35i across c and 19 + 14i along c. Its lower end is set by the positive ε₁, and just beyond it ε is 17 + 17i along c. Its upper end is set by the negative ε₁, and just beyond it ε is −19 + 19i across c."]}, "run_times": {"this_property": ["r²SCAN single point with independent-particle optics (8 atoms, 486 k-points, 88 bands, k·p interpolation between the k-points): 67 s on 4 vCPUs (AMD EPYC)."]}}